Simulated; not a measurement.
{"formula": "CrCl2", "space_group": "Pnnm", "property": "relaxed structure and ground state", "method": {"name": "RPBE", "program": "dft", "in_general": "The crystal is relaxed with density functional theory in a plane-wave PAW code, using RPBE, a GGA functional, with spin. DFT starts from a learned potential's guess (PET-MAD or PET-OMat) where that lies near the starting structure, and from the starting structure too where the guess goes far. A few collinear magnetic orders are tried wherever a moment survives, and the relaxation keeps the starting symmetry unless such an order lowers it. All this is at 0 K, for perfectly ordered crystals, without zero-point energy, spin–orbit coupling, a Hubbard U or long-range dispersion forces."}, "structure": {"cell": {"a": 7.322, "b": 9.166, "c": 3.425}, "sites": [["Cr", "2a", 0, 0, 0], ["Cl", "4g", 0.3081, 0.4065, 0]], "relaxed_in": "RPBE", "starting_structure": "a measured one from the Crystallography Open Database", "before_relaxation": {"space_group": "Pnnm", "cell": {"a": 5.957, "b": 6.621, "c": 3.48}, "sites": [["Cr", "2a", 0, 0, 0], ["Cl", "4g", 0.27, 0.359, 0]]}}, "values": {"volume_Å3_per_atom": 38.31, "density_g_per_cm3": 1.78, "formation_energy_eV_per_atom": -1.021, "band_gap_eV": 1.71, "least_direct_gap_eV": 1.71, "magnetic_order": "antiferromagnetic", "net_spin_moment_μB_per_formula_unit": 0.0, "largest_atomic_spin_moment_μB": 3.35}, "measured": ["Measured at an unlisted temperature: a = 5.957 Å, b = 6.621 Å and c = 3.480 Å (Tracy et al., Acta Crystallographica 14, 927, 1961; COD 2310476). The relaxed volume is 67.5% larger. In the measured cell, the relaxed fractional coordinates put the farthest atom 0.39 Å from its measured place."], "notes_on_the_results": {"notes": ["Relaxed CrCl₂: space group Pnnm, 6 atoms in the primitive cell, 38.31 Å³ per atom, 1.78 g/cm³", "Neighbours: Cr has 4 Cl at 2.37 Å [CrCl₄ square]. Cl has 2 Cr at 2.37 Å (92° apart). The shortest Cr–Cr distance is 3.42 Å.", "The strongest bonds, judged by their lengths, form chains, and the shortest contact between those is Cr–Cl at 4.36 Å.", "DFT ends in this structure from a learned potential's guess, which lay near the starting structure.", "Formation energy: −1.021 eV per atom, from antiferromagnetic bcc Cr (space group Im-3m) and Cl₂ molecules.", "Magnetism: antiferromagnetic, with no net moment. Spins are opposed in all of the Cr–Cr pairs at 3.42 Å. The spins form alternating (101) layers, 3.1 Å apart. The moments within atomic spheres, whose radii are about 0.4 of each atom's shortest bond and so grow with it, are Cr ±3.35 μB.", "This is the lowest state found from 14 collinear starts. On the structure relaxed from parallel spins, rougher runs with fewer k-points give the states these energies in meV per Cr, by the share of Cr–Cr pairs that are opposed: this order (all at 3.48 Å, half at 6.08 Å and all at 7.30 Å), −16.9; all at 3.48 Å, half at 6.08 Å and none at 7.30 Å, −16.8; all at 3.48 Å, half at 6.08 Å and half at 7.30 Å, −16.8; half at 3.48 Å, 3/4 at 6.08 Å and none at 7.30 Å, −10.0; parallel, 0. With each relaxed and with the full k-points, this state lies 21 meV per Cr below parallel spins. The list leaves out further states, from −9.8 up.", "This order strains the crystal by up to 0.9% and shifts atoms by up to 0.02 Å, which is averaged out in the structure above.", "Band gap (RPBE): 1.71 eV, direct. That is in the zone of the magnetic cell, which is twice as large as the crystal's primitive cell and folds its bands."]}, "run_times": {"this_calculation": ["RPBE single point, 22 runs (spin-polarised): from 3 s (6 atoms, 40 k-points, light settings) to 10 s (24 atoms, 10 k-points, light settings) on 4 vCPUs (AMD EPYC), summing to 1.9 min.", "RPBE relaxation, 2 runs (6 atoms, spin-polarised): 5 s (40 k-points, 2 steps) and 18 s (60 k-points, 15 steps) on 4 vCPUs (AMD EPYC).", "RPBE relaxation, 4 runs (spin-polarised): from 5 s (6 atoms, 168 k-points, 2 steps) to 21 s (12 atoms, 24 k-points, 10 steps) on 16 vCPUs, summing to 59 s.", "RPBE single point with band energies, 2 runs (12 atoms, 96 k-points, spin-polarised): 14 s (bands at 61 k-points) and 17 s (bands at 72 k-points) on 16 vCPUs (Intel Xeon).", "Together these used 33 vCPU-minutes."]}}